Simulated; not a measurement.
{"title": "H* + Cl* → HCl(g), at the two atoms of one dimer (Ge–H and Sn–Cl) on otherwise H-covered Ge(001)-2×1", "sort": "recombinative desorption", "process": "epitaxy on Ge from the vapour, or its doping, pretreatment or contamination", "equation": "H* + Cl* → HCl(g)", "surface": "H-covered Ge(001)-2×1: rows of dimers, eight to a cell. Each dangling bond bears H, except at the reacting site. The site is the two atoms of one dimer (Ge and Sn), of which the first bears H and the second Cl. In the equation, * marks a group on the surface.", "series": [{"series": "recombinative desorption, as the reaction changes (crystal: Ge; face: (001)-2×1; cover of the other sites: H; site: the two atoms of one dimer; site's atoms: Ge and Sn)", "what_changes": "the reaction", "here": "H* + Cl* → HCl(g), at the two atoms of one dimer (Ge–H and Sn–Cl)"}, {"series": "recombinative desorption, as the cover of the other sites changes (reaction: H* + Cl* → HCl(g); crystal: Ge; face: (001)-2×1; at the two atoms of one dimer (Ge–H and Sn–Cl))", "what_changes": "the cover of the other sites", "here": "H"}, {"series": "recombinative desorption, as the site changes (reaction: H* + Cl* → HCl(g); crystal: Ge; face: (001)-2×1; cover of the other sites: H; site's atoms: Ge and Sn)", "what_changes": "the site", "here": "at the two atoms of one dimer (Ge–H and Sn–Cl)"}], "method": {"slab": "The slab has 7 atomic layers, and was built at the bulk's r²SCAN+rVV10 lattice constants. Its lowest two layers are held, as is the underside's ending of H. The top's reconstruction and cover were chosen, and weren't tested against others. For this record DFT relaxed all but the 64 held atoms of the slab's 160 (SnGe₁₁₁H₄₇Cl), in a periodic cell of 16.00 by 16.00 Å at 90° (2.56 nm²) that is 25 Å high.", "dft": "Plane-wave PAW DFT in our DFT code, with a cutoff of 510 eV (around which the plane waves fade out), the single k-point (0.25, 0.25), Gaussian smearing of 0.02 eV and a dipole correction. Each gas is one molecule in a box, at the same cutoff. Structures were converged on r²SCAN+rVV10's own forces, to 0.03 eV/Å unless a doubt says otherwise, by our optimiser, in which a learned potential only chooses the next point. Each energy is then a single point with a search for lower electronic states, magnetic ones included. The values in HSE06-D3(BJ), rev-vdW-DF2 and RPBE are such single points on r²SCAN+rVV10's structures, and not those methods' own minima or saddles. RPBE has no dispersion term, so can put a state that dispersion binds, as it does a large adsorbed molecule, far too high.", "search": "Paths were searched with the potential PET-MAD (PET-MAD-S 1.6, learned from r²SCAN without spin), with D3(BJ) added. From 3 choices of reacting atoms it relaxed 189 poses with the bonds half made, tried to climb from 3 of them to saddles, and drove the bonds from 20 other starts, and found 22 paths, repeats included. One of the lowest paths was then tried in DFT. Each saddle has a negative curvature in DFT, and was followed down on both sides. A lower path, or another reaction altogether, may exist.", "clusters": "A value “on a cluster” is the slab's in HSE06-D3(BJ), plus the named method's less HSE06-D3(BJ)'s on H13ClGe8Sn, which is cut from each structure around the reacting atoms, with H on its 12 cut bonds. A gas is its own cluster. Those runs are our DFT code's, all-electron and scalar-relativistic, with the functionals in x2c-TZVPPall with added diffuse functions, and with no counterpoise correction. Whatever the cluster leaves out, such as most of a molecule's binding by dispersion, stays the hybrid's. As a test of the cut, the change from r²SCAN+rVV10 to HSE06-D3(BJ) in the barrier differs by 0.01 eV between cluster and slab, or 0% of that value.", "zero_point_terms": "They are harmonic, from the vibrations of 8 atoms at and around the reacting bonds, with all the others held. Each is for r²SCAN+rVV10's own states, and needn't suit a method whose value is between others.", "warnings": "The optimiser's points go through the program's interface for dynamics, which can warn of a trajectory's energy whenever the search jumps to an unrelated structure. A real change of electronic state at a given structure shows against its single point, and is then listed as a doubt."}, "known_errors": ["This sort of step missed our check against measurements. Against 6 measured barriers to the desorption of H₂ from Si, Ge and diamond, and of HCl and HBr from Ge, with zero-point terms added and the lowest of our mechanisms for each, r²SCAN+rVV10 was off by 0.33 eV on average (15% of their mean size), and too high in 4. On the same structures the error was 0.34 eV (15%) in HSE06-D3(BJ), 0.43 eV (19%) in rev-vdW-DF2, 0.49 eV (21%) in RPBE. Of 8 differences over 0.3 eV between those cases, r²SCAN+rVV10 had the right sign in 8, and was off by 0.63 eV (39%) on average. Most of the references rest on desorption peaks with an assumed prefactor, and are uncertain by about 15%. The largest misses, on diamond, are each for one mechanism. ", "In 94 random steps of this kind, a second search with two to four times the tries found a path more than 0.1 eV lower, or one with no barrier, in 6, where barriers averaged 1.0 eV. Six slower ones hadn't ended, and neither search can find a mechanism that wasn't among its routes.", "On our structures, mostly of non-metals, VASP's single points repeated 133 of r²SCAN+rVV10's barriers to 0.008 eV on average (1% of their mean size), and 159 reaction energies to 0.012 eV (1%). A finer k-mesh moved such values by under 0.01 eV on average (under 1%), and by 0.17 eV at most.", "Energies are electronic ones, extrapolated to no smearing, with no zero-point, thermal or entropy terms and no spin–orbit coupling. They hold for this slab and coverage, and the slab's size wasn't varied for this case."], "reacting_bonds": {"site_and_mechanism": "the two groups join and leave", "bonds_to_form": ["H159–Cl160"], "bonds_to_break": ["Ge11–H159"], "pairs_that_the_search_drew_together": ["Ge11–Cl160"], "bonds_free_to_break_or_stay": ["Sn12–Cl160"]}, "outcome": "One saddle was found on the path. The path's largest rise is from the surface before the step to the products apart.", "values": [{"quantity": "barrier", "definition": "The energy of the saddle less that of the surface before the step.", "eV": {"r²SCAN+rVV10": 1.7, "HSE06-D3(BJ)": 1.71, "rev-vdW-DF2": 1.42, "RPBE": 1.47, "ωB97M-V on a cluster": 1.95}, "agreement": "The slab's 3 methods with dispersion span 0.29 eV, or 17% of r²SCAN+rVV10's value.", "zero_point_term_to_add_eV": {"r²SCAN+rVV10": -0.07}}, {"quantity": "reverse barrier", "definition": "The energy of the saddle less that of the path's end.", "eV": {"r²SCAN+rVV10": 0.02, "HSE06-D3(BJ)": 0.08, "rev-vdW-DF2": 0.08, "RPBE": 0.13, "ωB97M-V on a cluster": 0.2}, "agreement": "The slab's 3 methods with dispersion span 0.06 eV.", "zero_point_term_to_add_eV": {"r²SCAN+rVV10": -0.05}}, {"quantity": "largest rise", "definition": "Each method's own largest rise from one state to a later one, between the reactants and the products, among the states that it calculated. In r²SCAN+rVV10 it's from the surface before the step to the products apart.", "eV": {"r²SCAN+rVV10": 1.96, "HSE06-D3(BJ)": 1.91, "rev-vdW-DF2": 1.53, "RPBE": 1.47, "ωB97M-V on a cluster": 2.02}, "agreement": "The slab's 3 methods with dispersion span 0.43 eV, or 22% of r²SCAN+rVV10's value.", "zero_point_term_to_add_eV": {"r²SCAN+rVV10": -0.05}}, {"quantity": "reaction energy", "definition": "The energy of the products apart less that of the surface before the step. It's negative where the step releases energy. The surface after is the lowest of 3 relaxed forms.", "eV": {"r²SCAN+rVV10": 1.96, "HSE06-D3(BJ)": 1.91, "rev-vdW-DF2": 1.53, "RPBE": 1.29, "ωB97M-V on a cluster": 2.02}, "agreement": "The slab's 3 methods with dispersion agree on the sign, and span 0.43 eV, or 22% of r²SCAN+rVV10's value. RPBE, without dispersion, has the same sign as r²SCAN+rVV10.", "zero_point_term_to_add_eV": {"r²SCAN+rVV10": -0.05}}, {"quantity": "reaction energy before anything leaves", "definition": "The energy of the path's end less that of the surface before the step.", "eV": {"r²SCAN+rVV10": 1.68, "HSE06-D3(BJ)": 1.63, "rev-vdW-DF2": 1.34, "RPBE": 1.33, "ωB97M-V on a cluster": 1.75}, "agreement": "The slab's 3 methods with dispersion agree on the sign, and span 0.34 eV, or 20% of r²SCAN+rVV10's value. RPBE, without dispersion, has the same sign as r²SCAN+rVV10.", "zero_point_term_to_add_eV": {"r²SCAN+rVV10": -0.02}}, {"quantity": "desorption energy of what leaves", "definition": "The energy of the products apart less that of the path's end. It includes the surface's relaxation afterwards, and no barrier to it was searched for.", "eV": {"r²SCAN+rVV10": 0.28, "HSE06-D3(BJ)": 0.28, "rev-vdW-DF2": 0.19, "RPBE": -0.05, "ωB97M-V on a cluster": 0.27}, "agreement": "The slab's 3 methods with dispersion agree on the sign, and span 0.09 eV, or 32% of r²SCAN+rVV10's value. RPBE, without dispersion, has the opposite sign to r²SCAN+rVV10.", "zero_point_term_to_add_eV": {"r²SCAN+rVV10": -0.03}}], "rate_constants": {"about": "log₁₀ of rates in s⁻¹ over one saddle at one site, by harmonic transition-state theory. Each takes its method's energies, and r²SCAN+rVV10's quantum vibrations of the atoms that the zero-point terms cover, with those under 50 cm⁻¹ raised to that. The spread is that of the methods with dispersion. It isn't the whole error, since tunnelling, other paths, anharmonic motion and the other atoms' entropy are left out. None is given where a barrier is too low for the theory, or from a molecule that the method binds by under 3kT. They haven't been checked against measurements, and aren't rates of growth or etching.", "tables": [{"of": "From the surface before the step over the saddle. The products lie above this saddle, so the whole step can be far slower.", "rates": [{"celsius": 300, "log10_per_second": {"r²SCAN+rVV10": -1.5, "HSE06-D3(BJ)": -1.6, "rev-vdW-DF2": 1.0, "RPBE": 0.6, "ωB97M-V on a cluster": -3.7}, "spread_in_decades": 4.7}, {"celsius": 400, "log10_per_second": {"r²SCAN+rVV10": 0.6, "HSE06-D3(BJ)": 0.6, "rev-vdW-DF2": 2.8, "RPBE": 2.4, "ωB97M-V on a cluster": -1.2}, "spread_in_decades": 4.0}, {"celsius": 500, "log10_per_second": {"r²SCAN+rVV10": 2.2, "HSE06-D3(BJ)": 2.2, "rev-vdW-DF2": 4.1, "RPBE": 3.8, "ωB97M-V on a cluster": 0.6}, "spread_in_decades": 3.5}]}, {"of": "Backwards from the path's end over the saddle. The molecule can desorb instead, so this doesn't rank gases by how readily they react.", "rates": [{"celsius": 300, "log10_per_second": {"r²SCAN+rVV10": null, "HSE06-D3(BJ)": null, "rev-vdW-DF2": null, "RPBE": null, "ωB97M-V on a cluster": 10.5}}, {"celsius": 400, "log10_per_second": {"r²SCAN+rVV10": null, "HSE06-D3(BJ)": null, "rev-vdW-DF2": null, "RPBE": null, "ωB97M-V on a cluster": 10.7}}, {"celsius": 500, "log10_per_second": {"r²SCAN+rVV10": null, "HSE06-D3(BJ)": null, "rev-vdW-DF2": null, "RPBE": null, "ωB97M-V on a cluster": 10.9}}]}]}, "states": {"about": "All of these are r²SCAN+rVV10's, unless a key names another method. An atom's number is its place in the cell, and a bonded neighbour is any atom within about 1.3 times the sum of the covalent radii, which at a saddle can be a mere contact. Energies count from the surface before the step, with any arriving gas far away. An imaginary wavenumber is from DFT's curvature along a direction that the optimiser's model gave, so its size is a lower limit. Stiff vibrations are the harmonic ones above 1300 cm⁻¹, of the atoms around the reacting bonds alone. Bader's charges are left out where their basins were doubtful, and on a slab with covalent bonds between like atoms, where their signs can mislead. Löwdin's are on another scale, and are too positive by the electrons that their orbitals miss, as their mean shows. A slab's gap and edges are those of the whole thin slab at its k-points, surface states and underside included, so they aren't the material's own. Those points omit Γ, so they can overstate even the slab's gap, and serve only to compare states. Where a molecule has no bound empty level, its LUMO is a state of its box. The dipole is the whole cell's, and is positive where its positive end is on top.", "in_order": [{"state": "the surface before the step", "is": "a minimum", "energy_eV": 0.0, "lengths_Å": {"H159–Cl160": 4.25, "Ge11–H159": 1.54, "Ge11–Cl160": 4.19, "Sn12–Cl160": 2.37}, "stiff_vibrations_per_cm": [2063], "bonded_neighbours_Å": {"Ge11": "H159 1.54, Ge27 2.44, Ge23 2.44, Sn12 2.67", "Sn12": "Cl160 2.37, Ge28 2.61, Ge24 2.61, Ge11 2.67", "H159": "Ge11 1.54", "Cl160": "Sn12 2.37"}, "loewdin_charges_e": {"Ge11": 0.03, "Sn12": 0.56, "H159": -0.01, "Cl160": -0.34, "mean of all atoms": 0.03}, "gap_eV": {"r²SCAN+rVV10": 1.78, "HSE06-D3(BJ)": 2.17}, "band_edges_from_the_vacuum_eV": {"r²SCAN+rVV10": {"highest_filled": -5.31, "lowest_empty": -3.53}, "HSE06-D3(BJ)": {"highest_filled": -5.49, "lowest_empty": -3.32}}, "dipole_e_Å": -0.09}, {"state": "the path's start", "is": "a minimum", "energy_eV": 0.0, "lengths_Å": {"H159–Cl160": 4.25, "Ge11–H159": 1.54, "Ge11–Cl160": 4.2, "Sn12–Cl160": 2.37}}, {"state": "the saddle", "is": "a saddle", "energy_eV": 1.7, "lengths_Å": {"H159–Cl160": 1.45, "Ge11–H159": 2.03, "Ge11–Cl160": 3.37, "Sn12–Cl160": 2.8}, "angles_deg": {"Ge11–H159–Cl160": 150, "Sn12–Cl160–H159": 68}, "imaginary_wavenumber_per_cm": 179, "bonded_neighbours_Å": {"Ge11": "Ge23 2.49, Ge27 2.49, Sn12 2.68", "Sn12": "Ge28 2.60, Ge24 2.60, Ge11 2.68, Cl160 2.80", "H159": "Cl160 1.45", "Cl160": "H159 1.45, Sn12 2.80"}, "loewdin_charges_e": {"Ge11": -0.19, "Sn12": 0.48, "H159": 0.18, "Cl160": -0.19, "mean of all atoms": 0.03}, "gap_eV": {"r²SCAN+rVV10": 1.68, "HSE06-D3(BJ)": 2.05}, "dipole_e_Å": 0.08}, {"state": "the path's end", "is": "a minimum", "energy_eV": 1.68, "lengths_Å": {"H159–Cl160": 1.31, "Ge11–H159": 2.6, "Ge11–Cl160": 3.74, "Sn12–Cl160": 3.06}, "stiff_vibrations_per_cm": [2459], "bonded_neighbours_Å": {"Ge11": "Ge27 2.52, Ge23 2.52, Sn12 2.70", "Sn12": "Ge24 2.61, Ge28 2.61, Ge11 2.70", "H159": "Cl160 1.31", "Cl160": "H159 1.31"}, "loewdin_charges_e": {"Ge11": -0.22, "Sn12": 0.44, "H159": 0.25, "Cl160": -0.13, "mean of all atoms": 0.03}, "gap_eV": {"r²SCAN+rVV10": 1.47, "HSE06-D3(BJ)": 1.82}, "dipole_e_Å": 0.21}, {"state": "the surface after the step", "is": "a minimum", "bonded_neighbours_Å": {"Ge11": "Ge27 2.43, Ge23 2.43, Sn12 2.73", "Sn12": "Ge28 2.71, Ge24 2.71, Ge11 2.73"}, "loewdin_charges_e": {"Ge11": 0.16, "Sn12": 0.08, "mean of all atoms": 0.03}, "gap_eV": {"r²SCAN+rVV10": 1.04, "HSE06-D3(BJ)": 1.43}, "band_edges_from_the_vacuum_eV": {"r²SCAN+rVV10": {"highest_filled": -5.07, "lowest_empty": -4.02}, "HSE06-D3(BJ)": {"highest_filled": -5.22, "lowest_empty": -3.79}}, "dipole_e_Å": 0.17}, {"state": "the leaving gas", "is": "a molecule of HCl", "lengths_Å": {"H159–Cl160": 1.28}, "stiff_vibrations_per_cm": [2970], "bonded_neighbours_Å": {"H159": "Cl160 1.28", "Cl160": "H159 1.28"}, "loewdin_charges_e": {"H159": 0.28, "Cl160": -0.19, "mean of all atoms": 0.05}, "homo_lumo_gap_eV": {"r²SCAN+rVV10": 7.77, "HSE06-D3(BJ)": 8.29}}]}, "structures": {"about": "Positions in Å of the reacting groups and the atoms that hold them, with the vacuum along +z. The slab is periodic in its plane, so two bonded atoms may be printed a cell apart. The minima and saddles are r²SCAN+rVV10's.", "the path's start": "Ge11 8.57 8.00 15.39; Sn12 11.24 8.00 15.45; Ge23 8.10 5.99 14.08; Ge24 11.93 5.90 14.07; Ge27 8.10 10.01 14.08; Ge28 11.93 10.10 14.07; H159 7.94 8.00 16.79; Cl160 12.10 8.00 17.66", "the saddle": "Ge11 8.36 8.00 15.67; Sn12 11.00 8.00 15.20; Ge23 8.09 6.07 14.13; Ge24 11.94 5.86 14.06; Ge27 8.09 9.93 14.13; Ge28 11.94 10.14 14.06; H159 9.49 8.00 17.36; Cl160 10.80 8.01 17.99", "the path's end": "Ge11 8.29 8.01 15.77; Sn12 10.93 8.00 15.19; Ge23 8.09 6.10 14.15; Ge24 11.94 5.87 14.07; Ge27 8.09 9.90 14.14; Ge28 11.93 10.12 14.06; H159 9.85 8.21 17.84; Cl160 11.10 8.25 18.23"}, "run_times": ["relaxations with the learned potential PET-MAD and D3(BJ) (160 atoms): 54 s on 8 vCPUs (AMD EPYC).", "search for the step's paths with the learned potential PET-MAD and D3(BJ) (160 atoms): 3,697 s on 16 vCPUs (AMD EPYC).", "r²SCAN+rVV10 relaxation in our DFT code, with the learned potential PET-MAD choosing the steps, 4 runs (158 to 160 atoms): 137 to 523 s each on 16 vCPUs (AMD EPYC, Intel Xeon).", "r²SCAN+rVV10 single point in our DFT code, with a search for lower electronic states, 8 runs (158 to 160 atoms): 223 to 5,520 s each on 16 vCPUs (AMD EPYC, Intel Xeon).", "r²SCAN+rVV10 search for saddles and their ends in our DFT code, with the learned potential PET-MAD choosing the steps (160 atoms): 2,547 s on 16 vCPUs (Intel Xeon).", "r²SCAN+rVV10 relaxation of a molecule in our DFT code, with the learned potential PET-MAD choosing the steps (2 atoms): 25 s on 8 vCPUs (Intel Xeon).", "r²SCAN+rVV10 single point of a molecule in our DFT code, with a search for lower electronic states (2 atoms): 30 s on 8 vCPUs (Intel Xeon).", "rev-vdW-DF2 single point of a molecule in our DFT code, with a search for lower electronic states (2 atoms): 33 s on 8 vCPUs (Intel Xeon).", "RPBE single point of a molecule in our DFT code, with a search for lower electronic states (2 atoms): 19 s on 8 vCPUs (Intel Xeon).", "HSE06-D3(BJ) single point of a molecule in our DFT code, with a search for lower electronic states (2 atoms): 13 s on 8 vCPUs (AMD EPYC 9755).", "rev-vdW-DF2 single point in our DFT code, with a search for lower electronic states (160 atoms): 251 s on 16 vCPUs (AMD EPYC).", "RPBE single point in our DFT code, with a search for lower electronic states (160 atoms): 337 s on 16 vCPUs (AMD EPYC 9755).", "HSE06-D3(BJ) single point in our DFT code, with a search for lower electronic states (160 atoms): 41 s on one H100.", "rev-vdW-DF2 single points on 3 structures in our DFT code, with a search for lower electronic states (160 atoms): 632 s on 16 vCPUs (Intel Xeon).", "RPBE single points on 3 structures in our DFT code, with a search for lower electronic states (160 atoms): 551 s on 16 vCPUs (AMD EPYC).", "HSE06-D3(BJ) single points on 3 structures in our DFT code, with a search for lower electronic states (160 atoms): 109 s on one H100.", "r²SCAN+rVV10 force constants by finite differences in our DFT code, 4 runs (158 to 160 atoms): 1,569 to 3,748 s each on 16 vCPUs (AMD EPYC, Intel Xeon).", "r²SCAN+rVV10 force constants by finite differences in our DFT code (2 atoms): 24 s on 8 vCPUs (AMD EPYC).", "single points of a molecule or a capped cluster in HSE06-D3(BJ), ωB97M-V, r²SCAN+rVV10, in a triple-zeta basis, in our DFT code, 3 runs (23 atoms): 36 to 71 s each on 16 vCPUs (AMD EPYC, Intel Xeon).", "single points of a molecule or a capped cluster in HSE06-D3(BJ), ωB97M-V, r²SCAN+rVV10, in a triple-zeta basis, in our DFT code, 2 runs (2 to 21 atoms): 2 to 94 s each on 8 vCPUs (AMD EPYC 9755, Intel Xeon)."]}